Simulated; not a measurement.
{"formula": "TlAcCl", "space_group": "R-3m", "property": "band gap", "method": {"name": "HSE06, without phonons or spin–orbit coupling, but for the values that name the coupling", "program": "dft", "known_error": "In our tests on ten halides of Tl or Pb, HSE06 without spin–orbit coupling missed the measured gap by 0.3 eV on average, either way."}, "notes": ["HSE06's band edges were sought on its k-mesh, at points where the ground state's bands lie at or near their edges, and where its own levels pointed to a narrower gap. So a place that symmetry doesn't fix is usually taken from those bands, and is only rough.", "The change that spin–orbit coupling makes to the gap is from HSE06 made self-consistent with it.", "In our tests on five halides of Tl or Pb, HSE06's gap with the coupling was 0.4 to 1.0 eV narrower than the measured one.", "Coordinates of k are in the reciprocal axes of the conventional cell."], "values": {"band_gap_eV": 1.03, "gap_type": "indirect", "valence_top_at": "near k = (0, 0.11, 0.02)", "conduction_bottom_at": "zone-boundary point k = (0, 0.5, 1)", "least_direct_gap_eV": 1.08, "least_direct_gap_at": "zone-boundary point k = (0, 0, 1.5)", "band_gap_with_spin_orbit_eV": 0.76, "gap_type_with_spin_orbit": "indirect, but nearly direct", "least_direct_gap_with_spin_orbit_eV": 0.78}, "structure": {"cell": {"a": 4.852, "c": 27.343}, "sites": [["Tl", "6c", 0, 0, 0.1463], ["Ac", "6c", 0, 0, 0.4163], ["Cl", "6c", 0, 0, 0.3]], "relaxed_in": "r²SCAN+rVV10", "starting_structure": "a calculated one from the Alexandria database"}, "ground_state": {"method": "r²SCAN+rVV10", "program": "dft", "energy_above_hull_meV_per_atom": 48, "band_gap_eV": 0.82, "band_gap_with_spin_orbit_eV": 0.62, "magnetic_order": "none"}, "run_times": {"this_property": ["HSE06 single point with band energies, 2 runs (6 atoms): 14 s (25 k-points, bands at 3 k-points) and 26 s (100 k-points, bands at 4 k-points) on 16 vCPUs (Intel Xeon).", "HSE06+SOC single point with band energies (6 atoms, 25 k-points, bands at 3 k-points): 6.5 min on 32 vCPUs (Intel Xeon).", "Together these used 3.6 vCPU-hours."]}}